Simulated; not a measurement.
{"formula": "CrV2S4", "space_group": "C2/m", "property": "quasiparticle band gap", "method": {"name": "G₀W₀ from HSE06, without phonons or spin–orbit coupling, but for the values that name the coupling", "program": "VASP 6.6.1", "known_error": "In our tests on 15 magnetic insulators of 3d metals, G₀W₀ from HSE06 was within 0.45 eV of the measured gap, mostly an optical one, in five of divalent manganese, and 0.8 to 1.8 eV too wide in the others, but in one more, which r²SCAN leaves nearly without a gap, it was 1.1 eV too narrow."}, "notes": ["Whether the gap is direct is judged in the zone of the magnetic cell, which is twice as large as the crystal's primitive cell and folds its bands.", "HSE06 can open a false gap in a magnetic chalcogenide, pnictide or intermetallic compound of V, Cr, Fe, Co or Ni that is really a metal, or make a real gap far too wide: in one of our tests three times the measured one.", "VASP gives the quasiparticle levels, in the ground state's magnetic order, and our own scripts extrapolate them in k-points and basis and interpolate them between k-points.", "The remaining notes are on the crystal's structure and ground state.", "r²SCAN can give a metal moments that are too large, or that the real one lacks, and can choose the wrong order."], "caution": "The crystal's structure or ground state is in some doubt; see the notes after the results.", "values": {"band_gap_eV": 0.99, "gap_type": "indirect", "least_direct_gap_eV": 1.19, "numerical_error_eV": 0.19, "band_gap_with_spin_orbit_eV": 0.99, "band_gap_in_HSE06_eV": 0.96, "quasiparticle_weight_at_valence_top": 0.72, "quasiparticle_weight_at_conduction_bottom": 0.72}, "structure": {"cell": {"a": 12.551, "b": 3.399, "c": 6.001, "beta": 116.35}, "sites": [["Cr", "2a", 0, 0, 0], ["V", "4i", 0.2615, 0, 0.2997], ["S", "4i", 0.1137, 0, 0.4436], ["S", "4i", 0.3672, 0, 0.0262]], "relaxed_in": "r²SCAN", "starting_structure": "a calculated one from the Materials Project"}, "ground_state": {"method": "r²SCAN", "program": "our DFT code", "energy_above_hull_meV_per_atom": 16, "band_gap_eV": 0.0, "magnetic_order": "antiferromagnetic"}, "notes_on_the_results": {"notes": ["By their charge within the atoms' spheres, the states at the top are 56% V d and 21% S p, and those at the bottom 38% V d and 30% Cr d. In these runs HSE06's own gap is 0.96 eV. The electrons' permittivity ε∞, in the RPA on HSE06's orbitals, is 9.3 on the finest mesh. The quasiparticles' weights Z are 0.72 at the top and 0.72 at the bottom.", "Convergence: meshes of 4 and 8 k-points, with the screening and the empty bands cut off at 100 eV, put the two edge states 0.97 eV apart. Extrapolating the mesh changes that by +0.02 eV, and extrapolating the basis by 0.00 eV. These steps are numerical, and only their sum is G₀W₀'s gap. The basis's effect was found by G₀W₀ from r²SCAN+U on a coarse mesh, in the chemical cell with parallel spins, with cutoffs of up to 400 eV, and carried to these states by a fit on their orbitals. The gap's numerical error is about ±0.19 eV, mostly from the basis.", "With spin–orbit coupling and the spins along c, the gap is 0.99 eV. The shifts are those of like states in PBEsol+U, at the edges' k-points and others near them in energy. They are found in a fixed potential, so any reordering of the d orbitals is left out. Self-consistent r²SCAN+U was tried first, but didn't finish, or didn't reach this state or find its like levels.", "The remaining notes are on the crystal's structure and ground state.", "In its magnetic order, a distortion strains the crystal by up to 0.5% and shifts atoms by up to 0.02 Å, which is averaged out in the structure that is given.", "The ground state's bands, in r²SCAN, touch or overlap only slightly, and that functional can close a real gap."]}, "run_times": {"this_property": ["Our DFT code, r²SCAN single point with band energies (14 atoms, 432 k-points, bands at 1 k-point, spin-polarised): 27 s on 16 vCPUs (AMD EPYC).", "Our DFT code, HSE06 single point with band energies, 2 runs (14 atoms, 64 k-points, bands at 4 k-points, spin-polarised): 37 to 55 s each on 16 vCPUs (AMD EPYC).", "Our DFT code, PBEsol+U single point, 2 runs (14 atoms, 18 k-points, spin-polarised): 9 to 10 s each on 4 vCPUs (AMD EPYC).", "Our DFT code, PBEsol+U search for the lowest filling of the orbitals (14 atoms, 18 k-points, spin-polarised, light settings): 40 s on 4 vCPUs (AMD EPYC)."]}}